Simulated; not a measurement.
{"formula": "CoMn2RuN4", "space_group": "P1", "property": "band gap", "method": {"name": "HSE06, without phonons or spin–orbit coupling", "program": "dft", "known_error": "In our tests HSE06 left no gap in two magnets that are measured to have one of about 1 eV or more."}, "notes": ["The calculation keeps the crystal's symmetry, so it could miss a gap that needs orbitals or charges to order, or atoms to pair.", "The remaining notes are on the crystal's structure and ground state.", "r²SCAN can give a metal moments that are too large, or that the real one lacks, and can choose the wrong order.", "r²SCAN puts the magnetic metals Cr, Fe and Co too low in energy beside many of their compounds, so this crystal's energy above the hull may be too high."], "caution": "The crystal's structure or ground state is in some doubt; see the notes after the results.", "values": {"band_gap_eV": 0.0}, "structure": {"cell": {"a": 4.302, "b": 4.475, "c": 5.344, "alpha": 114.45, "beta": 113.18, "gamma": 90.14}, "sites": [["Co", "1a", 0, 0, 0], ["Mn", "1a", 0.5708, 0.5011, 0.0175], ["Mn", "1a", 0.7928, 0.2749, 0.5154], ["Ru", "1a", 0.2738, 0.7194, 0.5073], ["N", "1a", 0.1744, 0.6294, 0.795], ["N", "1a", 0.4001, 0.3547, 0.2402], ["N", "1a", 0.6474, 0.1204, 0.7364], ["N", "1a", 0.9131, 0.8955, 0.276]], "relaxed_in": "r²SCAN", "starting_structure": "a calculated one from the Open Quantum Materials Database"}, "ground_state": {"method": "r²SCAN", "program": "dft", "energy_above_hull_meV_per_atom": 156, "band_gap_eV": 0.0, "magnetic_order": "antiferromagnetic"}, "notes_on_the_results": {"notes": ["The remaining notes are on the crystal's structure and ground state.", "The crystal's relaxation began in space group I-4 with 8 atoms in the primitive cell, and didn't keep that symmetry.", "Against the structure on which the magnetic orders were first compared, the lowest one's relaxation strains the crystal by up to 2.3% and shifts atoms by up to 0.16 Å."]}, "run_times": {"this_property": ["HSE06 single point with band energies, 2 runs (16 atoms, 90 k-points, bands at 16 k-points, spin-polarised): 1.9 to 3.2 min each on 16 vCPUs.", "PBEsol+U single point, 2 runs (16 atoms, 18 k-points, spin-polarised): 8 to 12 s each on 4 vCPUs (AMD EPYC).", "PBEsol+U search for the lowest filling of the orbitals (16 atoms, 18 k-points, spin-polarised, light settings): 41 s on 4 vCPUs (AMD EPYC).", "Together these used 86 vCPU-minutes."]}}